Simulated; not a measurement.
{"formula": "KCr3S5", "space_group": "C2/m", "property": "magnetic ground state among collinear orders", "method": {"name": "r²SCAN", "program": "dft", "known_error": "On insulators without a U in our tests, it told rightly whether a magnet has a net moment or is an antiferromagnet in 124 of 135, missed measured ordered moments by 0.4 μB on average, and gave an order to 9 of 22 that really have none. Its competing phases and elements may have used one too. Put on one zero, their energies agreed within 0.13 meV per atom in nine of ten, but about one magnetic run in fifty ended in another state."}, "notes": ["The moments are spins alone, and a site's is that within a sphere whose radius is about 0.4 of its atom's shortest bond.", "A label such as Cr1 counts that element's sites, in the structure's order."], "caution": "Some of these results are doubtful; see the notes after them.", "structure": {"cell": {"a": 19.297, "b": 3.523, "c": 12.169, "beta": 123.39}, "sites": [["K", "4i", 0.2463, 0, 0.327], ["Cr", "2a", 0, 0, 0], ["Cr", "2c", 0, 0, 0.5], ["Cr", "4i", 0.3368, 0, 0.1119], ["Cr", "4i", 0.4827, 0, 0.7273], ["S", "4i", 0.0737, 0, 0.8909], ["S", "4i", 0.0959, 0, 0.4234], ["S", "4i", 0.2433, 0, 0.8827], ["S", "4i", 0.4176, 0, 0.8455], ["S", "4i", 0.4251, 0, 0.3494]], "relaxed_in": "r²SCAN", "starting_structure": "a calculated one from the Materials Project"}, "values": {"magnetic_order": "antiferromagnetic", "kind_of_order_is_decided_in_this_method": true, "net_moment_μB_per_formula_unit": 0.0, "site_moments_μB": {"Cr1": [2.77, -2.77], "Cr2": [2.7, -2.7], "Cr3": [2.68, -2.68], "Cr4": [2.73, -2.73, 2.68, -2.68], "S1": [0.04, -0.04], "S2": [0.1, -0.1, 0.04, -0.04], "S3": [0.08, -0.08], "S4": [0.05, -0.05], "S5": [0.03, -0.03]}, "list_of_orders": [{"order": "the ground state's order (spins opposed in all of the Cr3–Cr4 pairs at 3.01 Å, none of the Cr3–Cr3 pairs at 3.41 Å, half of the Cr2–Cr4 pairs at 3.47 Å, half of the Cr2–Cr3 pairs at 4.37 Å and all of the Cr3–Cr4 pairs at 4.63 Å)", "energy_meV_per_magnetic_atom": -8.8}, {"order": "spins opposed in all of the Cr3–Cr4 pairs at 3.01 Å, none of the Cr3–Cr3 pairs at 3.41 Å, none of the Cr2–Cr4 pairs at 3.47 Å, all of the Cr2–Cr3 pairs at 4.37 Å and all of the Cr3–Cr4 pairs at 4.63 Å", "energy_meV_per_magnetic_atom": -7.2}, {"order": "spins opposed in all of the Cr3–Cr4 pairs at 3.01 Å, none of the Cr3–Cr3 pairs at 3.41 Å, all of the Cr2–Cr4 pairs at 3.47 Å, none of the Cr2–Cr3 pairs at 4.37 Å and all of the Cr3–Cr4 pairs at 4.63 Å", "energy_meV_per_magnetic_atom": -6.9}, {"order": "parallel spins", "energy_meV_per_magnetic_atom": 0}]}, "ground_state": {"method": "r²SCAN", "program": "dft", "energy_above_hull_meV_per_atom": 0}, "notes_on_the_results": {"notes": ["By their coarse meshes of k-points, the list's energies can be several meV off.", "Spins are opposed in all of the Cr3–Cr4 pairs at 2.91 Å and in none of the Cr3–Cr3 pairs at 3.42 Å.", "This is the lowest state found from 38 collinear starts. The list's distances and energies, per Cr, are from rougher runs with fewer k-points, on the structure relaxed from parallel spins. With the two compared states relaxed and with the full k-points, this state lies 17.0 meV per Cr below parallel spins. The list leaves out further states, from −2.2 up.", "In its magnetic order, a distortion shifts atoms by up to 0.04 Å, which is averaged out in the structure that is given.", "Without a U, the gap in r²SCAN of a compound with moments on an open d shell can be several times too narrow."]}}